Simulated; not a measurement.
{"formula": "Tl5ICl4", "space_group": "C2/m", "property": "spin–orbit splittings at the band edges", "method": {"name": "r²SCAN with spin–orbit coupling", "program": "dft", "known_error": "In our tests on 11 semiconductors with no atom heavier than tellurium, r²SCAN's split-off energies were typically 5% under the measured ones (in Carrier and Wei, arXiv:cond-mat/0403409), while its gaps are usually too narrow, and its spin splittings have had only one test against measurement (Sakano et al., arXiv:1205.3005)."}, "notes": ["The bands, and so the gap, were made self-consistent with spin–orbit coupling, with no atom moved.", "The crystal has an inversion, which with time reversal keeps every level twofold, so no band's spins are split.", "Coordinates of k are in the reciprocal axes of the conventional cell.", "The remaining notes are on the crystal's structure and ground state.", "Without spin–orbit coupling, the gap in r²SCAN+rVV10 of a halide of Tl or Pb is typically about 10% too narrow.", "With spin–orbit coupling a gap in r²SCAN+rVV10 is usually too narrow, so it needn't be nearer the real one than the gap without."], "structure": {"cell": {"a": 14.816, "b": 4.636, "c": 11.1, "beta": 118.72}, "sites": [["Tl", "2a", 0, 0, 0], ["Tl", "4i", 0.2045, 0, 0.8266], ["Tl", "4i", 0.378, 0, 0.6041], ["I", "2c", 0, 0, 0.5], ["Cl", "4i", 0.2087, 0, 0.2797], ["Cl", "4i", 0.4206, 0, 0.1216]], "relaxed_in": "r²SCAN+rVV10", "starting_structure": "a calculated one from the Alexandria database"}, "values": {"r²SCAN_gap_without_the_coupling_eV": 2.51, "r²SCAN_gap_with_the_coupling_eV": 2.24, "valence_top_at": "zone-boundary point k = (1, 0, −0.5)", "conduction_bottom_at": "zone-boundary point k = (0, 0, 0.5)", "valence_spin_splitting_meV": 0, "valence_spin_splitting_coefficient_α_eV_Å": 0, "conduction_spin_splitting_meV": 0, "conduction_spin_splitting_coefficient_α_eV_Å": 0}, "ground_state": {"method": "r²SCAN+rVV10", "program": "dft", "energy_above_hull_meV_per_atom": 37, "magnetic_order": "none"}, "notes_on_the_results": {"notes": ["Without the coupling, neither edge is a threefold level that lies clear of the other bands, so no split-off energy is given."]}, "run_times": {"this_property": ["r²SCAN single point, 2 runs (10 atoms): 7 s (30 k-points) and 24 s (120 k-points) on 4 vCPUs (Intel Xeon).", "r²SCAN single point with band energies (10 atoms, 30 k-points, bands at 65 k-points): 5 s on 16 vCPUs (AMD EPYC).", "r²SCAN single point with band energies (10 atoms, 30 k-points, bands at 39 k-points): 25 s on 4 vCPUs (Intel Xeon).", "r²SCAN+SOC single point with band energies (10 atoms, 30 k-points, with a search for the band edges over many further k-points): 9 s on 16 vCPUs (AMD EPYC).", "Together these used 7.5 vCPU-minutes."]}}